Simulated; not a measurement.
{"formula": "RbTa(AsO4)2", "space_group": "C2/m", "property": "refractive index and optical absorption", "method": {"name": "r²SCAN by independent particles, moved to HSE06's gap, without excitons, local fields, phonons or spin–orbit coupling", "program": "dft", "known_error": "In our tests on 54 crystals with direct gaps over 1.2 eV, it missed the refractive index measured below the gap by 3% on average, while Abbe numbers were about a quarter too high, and absorption near the edge was often only half the measured."}, "notes": ["The onsets share the error of HSE06's gap. In our tests on 35 oxides of early transition metals to which it gave over 4 eV, HSE06's gap was always wider than the measured one, mostly an edge of absorption, by 1.0 eV on average.", "Coordinates of k are in the reciprocal axes of the conventional cell.", "The remaining notes are on the crystal's structure and ground state.", "In a wide-gap oxide of Ti, V, Nb, Ta, Mo or W, the gap in r²SCAN is typically 0 to 15% below the measured edge of absorption, by our tests."], "structure": {"cell": {"a": 8.721, "b": 5.465, "c": 8.485, "beta": 94.25}, "sites": [["Rb", "2a", 0, 0, 0], ["Ta", "2c", 0, 0, 0.5], ["As", "4i", 0.365, 0, 0.7036], ["O", "4i", 0.2203, 0, 0.5569], ["O", "4i", 0.3141, 0, 0.8838], ["O", "8j", 0.025, 0.2522, 0.3365]], "relaxed_in": "r²SCAN", "starting_structure": "a calculated one, made by putting other elements into a structure from the Materials Project or the Crystallography Open Database and relaxing it with the learned potential PET-OMat"}, "values": {"refractive_index_at_long_wavelengths": 1.72, "electronic_permittivity": 2.96, "refractive_index_at_589_nm": 1.75, "refractive_index_at_589_nm_by_polarisation": {"along b": 1.73, "along a": 1.74, "perpendicular to the ab plane": 1.77}, "birefringence_at_long_wavelengths": 0.037, "birefringence_at_589_nm": 0.038, "abbe_number": 37, "onset_of_direct_absorption_at_1_per_μm_eV": 5.02, "onset_above_band_gap_eV": 0.23, "onset_of_direct_absorption_at_10_per_μm_eV": 5.78, "direct_absorption_at_589_nm_per_μm": 0, "efficiency_of_an_ideal_solar_cell_0.5_μm_thick_by_direct_absorption_percent": 0.0}, "ground_state": {"method": "r²SCAN", "program": "dft", "energy_above_hull_meV_per_atom": 0, "magnetic_order": "none"}, "notes_on_the_results": {"notes": ["Every transition is moved up by 1.18 eV, which makes the least direct gap 4.82 eV, as in HSE06. The band gap in HSE06 is 4.78 eV, and without phonons nothing is absorbed between the two.", "The transition across r²SCAN's least direct gap, at the zone-boundary point k = (1, 0, 0), is forbidden or nearly so: its Kane energy 2|p|²/m is under 0.01 eV. The first transition at that point whose mean Kane energy is 1 eV or more lies 1.44 eV higher.", "Some polarisation reaches 1 per μm at 4.88 eV, and at 5.65 eV all of them do, a spread of 0.77 eV. The first polarisation lies at 39° from a and the last at 42° from c, 84° apart.", "Up to 12 eV, the mean ε₂, smoothed by 0.1 eV, has 5 peaks, of which the lowest in energy and the most prominent are 3.5 at 6.7 eV, 3.3 at 7.4 eV, 2.6 at 8.8 eV and 2.4 at 10.9 eV."]}, "run_times": {"this_property": ["HSE06 single point with band energies (12 atoms, 30 k-points, bands at 4 k-points): 10 s on 16 vCPUs (AMD EPYC).", "r²SCAN single point with independent-particle optics (12 atoms, 96 k-points, 48-point k-mesh for the optics, 97 bands, k·p interpolation between the k-points): 43 s on 4 vCPUs (Intel Xeon).", "r²SCAN single point with independent-particle optics (12 atoms, 96 k-points, 1 k-point for the optics, 28 empty bands): 29 s on 4 vCPUs (Intel Xeon).", "Together these used 7.5 vCPU-minutes."]}}